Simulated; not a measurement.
{"formula": "Be2Sn2As3P", "space_group": "C2", "property": "vacancy", "of": {"defect": "Sn vacancy", "ends_as": "As on Sn's site beside a vacancy of As", "charge": 0}, "method": {"name": "r²SCAN supercell, relaxed in a fixed cell", "program": "dft", "known_error": "In 25 pure metals the vacancy's energy was 0.3 eV from the measured one on average and up to 1.1 eV off, and five vacancies other than O's in compounds with a gap were 0.2 to 1.1 eV too low; no alloy or metallic compound was checked, and of magnetic compounds only two oxides, whose O vacancies were 0.3 and 0.9 eV too high."}, "notes": ["It is in a supercell of 64 atoms that repeats every 11.1 Å.", "Only the neutral defect was calculated, though in a crystal with a gap a charged one may cost less.", "The values leave out spin–orbit coupling."], "caution": "Some of these results are doubtful; see the notes after them.", "values": {"formation_energy_with_its_atom_put_in_its_element_eV": 2.21, "element_as": "grey Sn (space group Fd-3m)", "change_of_net_moment_muB": 0.0}, "structure": {"cell": {"a": 12.473, "b": 5.562, "c": 5.561, "beta": 116.28}, "sites": [["Be", "4c", 0.1214, 0, 0.3804], ["Sn", "4c", 0.1241, 0.4876, 0.87], ["As", "2a", 0, 0.7955, 0], ["As", "4c", 0.2499, 0.7439, 0.6952], ["P", "2b", 0, 0.1954, 0.5]], "relaxed_in": "r²SCAN", "starting_structure": "a calculated one from the Open Quantum Materials Database"}, "ground_state": {"method": "r²SCAN", "program": "dft", "energy_above_hull_meV_per_atom": 3, "magnetic_order": "none"}, "notes_on_the_results": {"notes": ["With no atom moved, it would take 4.34 eV in a run without spin, and perhaps far less with spin.", "Relaxing moves the nearest atoms: 1 P by 0.13 Å inwards; 3 As by 0.14 to 2.46 Å inwards. One As atom moves into the empty site and leaves its own, so the defect is an antisite beside a vacancy of As. The distances that shorten by 0.4 Å or more, to under 3.6 Å, are 2 As–As from 4.16 to 2.51 Å and 1 As–P from 4.34 to 2.40 Å.", "The crystal's gap in r²SCAN is 0.99 eV, and the vacancy leaves no level deep in it, and no free electrons or holes.", "A learned potential (PET-OMat) gave DFT its first guess. It also pushed the atoms around this vacancy to look for other minima, and the lowest that it reached in that way led DFT to the form that counts. Such a search can miss a still lower one. Ten further starting structures for DFT had a new bond or two between the vacancy's anions, or one anion moved into the empty site. Those gave no clearly lower form. Also relaxed: the same site from a starting structure with an anion in the empty site, 0.32 eV higher (its largest move is P's 2.55 Å and its shortest new contact is As–P at 2.39 Å); the same site from the undistorted crystal, 1.76 eV higher (its largest move is As's 0.16 Å); the same site from a starting structure with bonded anions, 2.12 eV higher (its largest move is As's 1.25 Å and its shortest new contact is As–P at 2.56 Å); the same site from a starting structure with bonded anions, 2.36 eV higher.", "The crystal lies above a mixture that has elemental Sn, so Sn's chemical potential in it may be above the element's, which would raise the energy by as much.", "The remaining notes are on the crystal's structure and ground state.", "At its size, the gap in r²SCAN is typically 20 to 40% too narrow, by our tests, and can be under half the real one."]}, "run_times": {"this_property": ["The learned potential PET-OMat, relaxations of a supercell with a vacancy (63 atoms, 1 defect position): 29 s on 16 vCPUs (AMD EPYC).", "r²SCAN relaxation in a fixed cell, 15 runs (6 k-points): from 34 s (63 atoms, 5 steps) to 91 s (63 atoms, spin-polarised, 5 steps) on 16 vCPUs, summing to 13 min.", "r²SCAN single point, 31 runs: from 17 s (8 atoms, 288 k-points) to 94 s (63 atoms, 36 k-points) on 16 vCPUs, summing to 26 min.", "r²SCAN single point (8 atoms, 48 k-points): 11 s on 4 vCPUs (Intel Xeon).", "Together these used 11 vCPU-hours.", "Its runs, timed or not, include those on the perfect crystal, but not any shared ones behind its element's energy."]}}